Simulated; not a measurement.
{"title": "Co-reactant's ligand exchange, on β-Si₃N₄(0001) with 6.0 NH₂ and 6.0 NH per nm²: first SiH(NMe₂)₃ binds at N–H and loses NMe₂ as HNMe₂; then NH₃ replaces the grafted group's NMe₂ with NH₂, releasing HNMe₂; and in this step NH₃ replaces the grafted group's NMe₂ with NH₂, releasing HNMe₂", "sort": "co-reactant's ligand exchange", "process": "Steps of this sort occur in a co-reactant's half-cycle of atomic layer deposition. These molecules and this surface are one of many combinations that were calculated for comparison, and need not be a working process.", "equation": "N–SiH(NH₂)(NMe₂)* + NH₃ → N–SiH(NH₂)₂* + HNMe₂", "notation": "A star marks what is bound to the surface. The atoms before a grafted atom count the surface's hydrogens that its ligands have taken, and it may be bonded to more. NMe₂ is dimethylamido.", "surface": "β-Si₃N₄(0001) with 6.0 NH₂ and 6.0 NH per nm², carrying the product of N–H* + SiH(NMe₂)₃ → N–SiH(NMe₂)₂* + HNMe₂, and then of N–SiH(NMe₂)₂* + NH₃ → N–SiH(NH₂)(NMe₂)* + HNMe₂. Its Si atom is bonded to one NH of the face's own", "molecules": ["SiH(NMe₂)₃, tris(dimethylamino)silane (3DMAS)", "NH₃, ammonia", "HNMe₂, dimethylamine"], "series": [{"series": "on β-Si₃N₄(0001) with 6.0 NH₂ and 6.0 NH per nm²: NH₃ replaces one NMe₂ of grafted SiH(NMe₂)₃ after another", "what_changes": "the number of ligands already replaced", "here": 1}], "method": {"slab": "The slab was cut from the bulk crystal, with five atomic planes. Its lowest layers are held at the bulk's places, and their cut bonds are capped with H. Its top was annealed with the learned potential PET-MAD-S 1.6, and r²SCAN+rVV10 then chose among several forms. The cell has r²SCAN+rVV10's own lattice constants. The crystal's own narrow channels run straight through the slab, to its held back. For this record DFT relaxed all but the 60 held atoms of the slab's 172 (Si₄₆C₂H₅₃N₇₁), in a periodic cell of 13.16 by 13.16 Å at 120° (1.50 nm²) that is 27.5 Å high. Any DFT that went into making the slab beforehand, as for its lattice constants, was done in our DFT code, another plane-wave PAW code.", "dft": "Plane-wave PAW DFT in VASP 6.6.1, with a cutoff of 500 eV, the Γ point alone, Gaussian smearing of 0.01 eV and a dipole correction. Each gas is one molecule in a box, at the same cutoff. The PAW datasets are VASP's C_GW_new, H_GW, N_GW_new and Si, whose projectors are applied in real space on slabs. Structures were converged on r²SCAN+rVV10's own forces, to 0.03 eV/Å unless a doubt says otherwise, by our optimiser, in which a learned potential only chooses the next point. Each energy is then a single point from a fresh start, with its total moment held at a whole number. Where a closed shell on a slab had orbitals that polarise easily, or a narrow gap, a start with opposed moments was tried too, and a triplet if that won, if the gap was narrow or, in r²SCAN+rVV10, if one atom had filled and empty levels close together. A molecule with a small gap was tried at other total moments. Other methods began from r²SCAN+rVV10's moments, and on a slab kept an open shell's total. The lowest state is given, and that search can miss a lower one. The values in HSE06-D3(BJ), rev-vdW-DF2 and RPBE are such single points on r²SCAN+rVV10's structures, and not those methods' own minima or saddles. RPBE has no dispersion term, so can put a state that dispersion binds, as it does a large adsorbed molecule, far too high. Short launches in RPBE start each run, seed its spins, and print the charges of r²SCAN+rVV10's orbitals, which they then hold still. Their energies and forces, of which VASP can warn, aren't used.", "search": "Paths were searched with the potential PET-MAD (PET-MAD-S 1.6, learned from r²SCAN without spin), with D3(BJ) added. From 4 choices of reacting atoms it relaxed 198 poses with the bonds half made, tried to climb from 32 of them to saddles, and drove the bonds from 20 other starts, and found 33 paths, repeats included. The choices were of these sorts: at the grafted Si, with the molecule's hydrogen going straight to the NMe₂; at the grafted Si, with the molecule's proton passed on by an NH₂ bonded to one Si; at the grafted Si, with the molecule's proton passed on by an NH bonded to two Si. A second learned potential made 144 further searches for saddles and relaxed 200 poses of the adsorbed gas. 4 of the lowest paths were then tried in DFT. The record gives one that runs downhill from the gas if there is one, and otherwise the lowest, preferring those without side reactions. Each saddle has a negative curvature in DFT, and was followed down on both sides. A lower path, or another reaction altogether, may exist. Any barrier between the gas and the path's start wasn't searched for in DFT.", "clusters": "A value “on a cluster” is the slab's in HSE06-D3(BJ), plus the named method's less HSE06-D3(BJ)'s on C2H14N4Si, which is cut from each structure around the reacting atoms, with H on its 1 cut bonds. A gas is its own cluster. Those runs are PySCF's, all-electron and scalar-relativistic (X2C), with density fitting and no counterpoise correction. The functionals are in x2c-TZVPPall with added diffuse functions, and the VV10 and rVV10 terms are evaluated on densities that were converged without them. CCSD(T) is on restricted Hartree–Fock orbitals in x2c-TZVPPall, with a frozen core, and without the empty natural orbitals that MP2 and HSE06 hardly fill. MP2 adds those orbitals and the step to x2c-QZVPPall with diffuse functions, without extrapolating. Whatever the cluster leaves out, such as most of a molecule's binding by dispersion, stays the hybrid's. As a test of the cut, the change from r²SCAN+rVV10 to HSE06-D3(BJ) in the barrier differs by 0.01 eV between cluster and slab, or 1% of that value. In six other cases, ωB97M-V's values on a cluster lay a mean 0.07 eV (6%) from its values on the whole slab in our DFT code, mostly binding more, and 0.19 eV (25%) for one adsorption.", "zero_point_terms": "They are harmonic, from the vibrations of 20 atoms at and around the reacting bonds, with all the others held. Each is for r²SCAN+rVV10's own states, and needn't suit a method whose value is between others. DFT's are from central differences of 0.03 Å, which soften the turning of an X–H, so that a free H₂'s or HF's reads up to about 200i cm⁻¹. "}, "known_errors": ["This sort of step missed our check against measurements. Against 4 measured apparent activation energies, of silanes with silica's OH and of water with Al–CH₃, with zero-point terms added, r²SCAN+rVV10 was off by 0.27 eV on average (31% of their mean size), and too low in 2. On the same structures the error was 0.26 eV (30%) in HSE06-D3(BJ), 0.28 eV (33%) in rev-vdW-DF2, 0.48 eV (56%) in RPBE. Of 5 differences over 0.3 eV between those cases, r²SCAN+rVV10 had the right sign in 3, and was off by 0.45 eV (55%) on average. One reference was measured in supercritical CO₂, and one is our slope through two measured rates. No barrier of a metal precursor, or on a nitride, was checked. As a rough test of energies, one molecule's ligand exchanges in r²SCAN+rVV10 released this share of a whole cycle's measured heat, which includes the film's condensation: 72% for Al₂O₃. These checks, and any counts of repeated searches, are from calculations in our DFT code, another code. On our DFT code's structures for 81 cases, VASP's barriers and energies differed from that code's by a mean 0.016 eV in r²SCAN+rVV10 (1.4% of their mean size), by 0.009 eV or less in HSE06-D3(BJ) and RPBE (under 1%), and by 0.031 eV in rev-vdW-DF2 (3%). In the 38 quickest of 64 cases that were repeated whole, r²SCAN+rVV10's values differed by a median 0.013 eV (1%). But three of those searches ended with another path or site, and had values up to fourfold, or 1.5 eV, apart.", "In 97 random steps of this kind, searched with one potential, a second search with twice the tries found a path more than 0.1 eV lower, or one with no barrier, in 16, where barriers averaged 0.9 eV. Three slower ones hadn't ended, and neither search can find a mechanism that wasn't among its routes.", "In our DFT code, a finer k-mesh moved barriers and reaction energies by under 0.01 eV on average (under 1%), and by 0.17 eV at most.", "Energies are electronic ones, extrapolated to no smearing, with no zero-point, thermal or entropy terms and no spin–orbit coupling. They hold for this slab and coverage, and the slab's size wasn't varied for this case."], "reacting_bonds": {"site_and_mechanism": "at the grafted Si, with the molecule's hydrogen going straight to the NMe₂", "bonds_to_form": ["H174–N162", "Si159–N173"], "bonds_to_break": ["N173–H174"], "bonds_free_to_break_or_stay": ["Si159–N162"]}, "outcome": "Two saddles were found on the path.", "values": [{"quantity": "barrier", "definition": "The energy of saddle 1 less that of the adsorbed complex. It's the path's largest rise from a minimum to a later saddle. The path itself starts 0.09 eV above the latter, and no barrier between those two was calculated.", "eV": {"r²SCAN+rVV10": 1.35, "CCSD(T) on a cluster": 1.53, "HSE06-D3(BJ)": 1.44, "rev-vdW-DF2": 1.32, "RPBE": 1.69, "ωB97M-V on a cluster": 1.51}, "agreement": "The slab's 3 methods with dispersion span 0.12 eV, or 9% of r²SCAN+rVV10's value.", "zero_point_term_to_add_eV": {"r²SCAN+rVV10": -0.06}}, {"quantity": "saddle's energy from the gas", "definition": "The energy of saddle 1 less that of the reactants apart. It's negative where the saddle lies below the gas's level.", "eV": {"r²SCAN+rVV10": 0.99, "CCSD(T) on a cluster": 1.2, "HSE06-D3(BJ)": 1.09, "rev-vdW-DF2": 0.99, "RPBE": 1.62, "ωB97M-V on a cluster": 1.18}, "agreement": "The slab's 3 methods with dispersion agree on the sign, and span 0.10 eV, or 10% of r²SCAN+rVV10's value. RPBE, without dispersion, has the same sign as r²SCAN+rVV10.", "zero_point_term_to_add_eV": {"r²SCAN+rVV10": 0.01}}, {"quantity": "reverse barrier", "definition": "The energy of saddle 1 less that of the path's end. It's the largest such rise on the way back from the path's end.", "eV": {"r²SCAN+rVV10": 1.25, "CCSD(T) on a cluster": 1.4, "HSE06-D3(BJ)": 1.32, "rev-vdW-DF2": 1.19, "RPBE": 1.61, "ωB97M-V on a cluster": 1.39}, "agreement": "The slab's 3 methods with dispersion span 0.13 eV, or 10% of r²SCAN+rVV10's value.", "zero_point_term_to_add_eV": {"r²SCAN+rVV10": -0.08}}, {"quantity": "adsorption energy", "definition": "The energy of the adsorbed complex less that of the reactants apart. It's negative where the gas binds, before it reacts. Only places near the reacting sites were searched.", "eV": {"r²SCAN+rVV10": -0.37, "CCSD(T) on a cluster": -0.34, "HSE06-D3(BJ)": -0.35, "rev-vdW-DF2": -0.34, "RPBE": -0.06, "ωB97M-V on a cluster": -0.34}, "agreement": "The slab's 3 methods with dispersion agree on the sign, and span 0.03 eV, or 8% of r²SCAN+rVV10's value. RPBE, without dispersion, has the same sign as r²SCAN+rVV10.", "zero_point_term_to_add_eV": {"r²SCAN+rVV10": 0.06}}, {"quantity": "reaction energy", "definition": "The energy of the products apart less that of the reactants apart. It's negative where the step releases energy. The surface after was relaxed from this path's end, and may not be in its lowest form.", "eV": {"r²SCAN+rVV10": 0.14, "CCSD(T) on a cluster": 0.17, "HSE06-D3(BJ)": 0.16, "rev-vdW-DF2": 0.15, "RPBE": -0.11, "ωB97M-V on a cluster": 0.16}, "agreement": "The slab's 3 methods with dispersion agree on the sign, and span 0.02 eV, or 14% of r²SCAN+rVV10's value. RPBE, without dispersion, has the opposite sign to r²SCAN+rVV10.", "zero_point_term_to_add_eV": {"r²SCAN+rVV10": 0.04}}, {"quantity": "reaction energy to the lowest product found", "definition": "The same equation's energy, to the lowest product of a separate search over sites and conformers, which a learned potential proposed and DFT relaxed. No path to that product was calculated. This case's series take this value. Its route or site, before it relaxed: at the grafted Si, with the molecule's proton passed on by an NH₂ bonded to one Si. In it N143 is bonded to H149, H174 and Si90; Si159 is bonded to H160, N173, N134 and N170; N173 is bonded to H175, H176 and Si159; H174 is bonded to N143.", "eV": {"r²SCAN+rVV10": 0.07, "HSE06-D3(BJ)": 0.1, "rev-vdW-DF2": 0.11, "RPBE": -0.08}, "agreement": "The slab's 3 methods with dispersion agree on the sign, and span 0.04 eV. RPBE, without dispersion, has the opposite sign to r²SCAN+rVV10."}, {"quantity": "reaction energy before anything leaves", "definition": "The energy of the path's end less that of the reactants apart.", "eV": {"r²SCAN+rVV10": -0.27, "CCSD(T) on a cluster": -0.21, "HSE06-D3(BJ)": -0.23, "rev-vdW-DF2": -0.2, "RPBE": 0.02, "ωB97M-V on a cluster": -0.21}, "agreement": "The slab's 3 methods with dispersion agree on the sign, and span 0.07 eV, or 26% of r²SCAN+rVV10's value.", "zero_point_term_to_add_eV": {"r²SCAN+rVV10": 0.09}}, {"quantity": "desorption energy of what leaves", "definition": "The energy of the products apart less that of the path's end. It includes the surface's relaxation afterwards, and no barrier to it was searched for.", "eV": {"r²SCAN+rVV10": 0.4, "CCSD(T) on a cluster": 0.37, "HSE06-D3(BJ)": 0.39, "rev-vdW-DF2": 0.36, "RPBE": -0.13, "ωB97M-V on a cluster": 0.37}, "agreement": "The slab's 3 methods with dispersion agree on the sign, and span 0.04 eV, or 10% of r²SCAN+rVV10's value. RPBE, without dispersion, has the opposite sign to r²SCAN+rVV10.", "zero_point_term_to_add_eV": {"r²SCAN+rVV10": -0.06}}], "rate_constants": {"about": "log₁₀ of rates in s⁻¹ over one saddle at one site, by harmonic transition-state theory. Each takes its method's energies, and r²SCAN+rVV10's quantum vibrations of the atoms that the zero-point terms cover, with those under 50 cm⁻¹ raised to that. The spread is that of the methods with dispersion. It isn't the whole error, since tunnelling, other paths, anharmonic motion and the other atoms' entropy are left out. None is given where a barrier is too low for the theory, or from a molecule that the method binds by under 3kT. They haven't been checked against measurements, and aren't rates of growth or etching.", "tables": [{"of": "From the gas over saddle 1. It's for a free site and an ideal gas at 1 Torr, and holds while adsorbed molecules mostly desorb again. None is given where they would mostly fill the site.", "rates": [{"celsius": 100, "log10_per_second": {"r²SCAN+rVV10": -11.6, "CCSD(T) on a cluster": -14.4, "HSE06-D3(BJ)": -13.0, "rev-vdW-DF2": -11.6, "RPBE": -20.2, "ωB97M-V on a cluster": -14.1}, "spread_in_decades": 2.8}, {"celsius": 200, "log10_per_second": {"r²SCAN+rVV10": -8.8, "CCSD(T) on a cluster": -11.0, "HSE06-D3(BJ)": -9.9, "rev-vdW-DF2": -8.8, "RPBE": -15.6, "ωB97M-V on a cluster": -10.8}, "spread_in_decades": 2.2}, {"celsius": 300, "log10_per_second": {"r²SCAN+rVV10": -7.0, "CCSD(T) on a cluster": -8.8, "HSE06-D3(BJ)": -7.9, "rev-vdW-DF2": -7.0, "RPBE": -12.6, "ωB97M-V on a cluster": -8.6}, "spread_in_decades": 1.8}, {"celsius": 400, "log10_per_second": {"r²SCAN+rVV10": -5.7, "CCSD(T) on a cluster": -7.2, "HSE06-D3(BJ)": -6.4, "rev-vdW-DF2": -5.6, "RPBE": -10.4, "ωB97M-V on a cluster": -7.1}, "spread_in_decades": 1.6}]}, {"of": "From the adsorbed complex over saddle 1. The molecule can desorb instead, so this doesn't rank gases by how readily they react.", "rates": [{"celsius": 100, "log10_per_second": {"r²SCAN+rVV10": -6.4, "CCSD(T) on a cluster": -8.8, "HSE06-D3(BJ)": -7.5, "rev-vdW-DF2": -6.0, "RPBE": null, "ωB97M-V on a cluster": -8.5}, "spread_in_decades": 2.8}, {"celsius": 200, "log10_per_second": {"r²SCAN+rVV10": -2.7, "CCSD(T) on a cluster": -4.6, "HSE06-D3(BJ)": -3.7, "rev-vdW-DF2": -2.4, "RPBE": null, "ωB97M-V on a cluster": -4.4}, "spread_in_decades": 2.2}, {"celsius": 300, "log10_per_second": {"r²SCAN+rVV10": -0.4, "CCSD(T) on a cluster": -2.0, "HSE06-D3(BJ)": -1.2, "rev-vdW-DF2": -0.1, "RPBE": null, "ωB97M-V on a cluster": -1.8}, "spread_in_decades": 1.9}, {"celsius": 400, "log10_per_second": {"r²SCAN+rVV10": 1.3, "CCSD(T) on a cluster": -0.1, "HSE06-D3(BJ)": 0.6, "rev-vdW-DF2": 1.5, "RPBE": null, "ωB97M-V on a cluster": 0.1}, "spread_in_decades": 1.6}]}, {"of": "Backwards from the path's end over saddle 1. The molecule can desorb instead, so this doesn't rank gases by how readily they react.", "rates": [{"celsius": 100, "log10_per_second": {"r²SCAN+rVV10": -4.1, "CCSD(T) on a cluster": -6.1, "HSE06-D3(BJ)": -5.0, "rev-vdW-DF2": -3.2, "RPBE": null, "ωB97M-V on a cluster": -5.9}, "spread_in_decades": 2.9}, {"celsius": 200, "log10_per_second": {"r²SCAN+rVV10": -0.8, "CCSD(T) on a cluster": -2.3, "HSE06-D3(BJ)": -1.5, "rev-vdW-DF2": -0.1, "RPBE": null, "ωB97M-V on a cluster": -2.2}, "spread_in_decades": 2.2}, {"celsius": 300, "log10_per_second": {"r²SCAN+rVV10": 1.4, "CCSD(T) on a cluster": 0.1, "HSE06-D3(BJ)": 0.8, "rev-vdW-DF2": 2.0, "RPBE": null, "ωB97M-V on a cluster": 0.2}, "spread_in_decades": 1.9}, {"celsius": 400, "log10_per_second": {"r²SCAN+rVV10": 2.9, "CCSD(T) on a cluster": 1.8, "HSE06-D3(BJ)": 2.4, "rev-vdW-DF2": 3.4, "RPBE": null, "ωB97M-V on a cluster": 1.9}, "spread_in_decades": 1.6}]}]}, "notes": ["HSE06-D3(BJ)'s exact exchange is on VASP's coarser grid (PRECFOCK = Fast). "], "states": {"about": "All of these are r²SCAN+rVV10's, unless a key names another method. An atom's number is its place in the cell, and a bonded neighbour is any atom within about 1.3 times the sum of the covalent radii, which at a saddle can be a mere contact. Energies count from the surface before the step, with any arriving gas far away. An imaginary wavenumber is from DFT's curvature along a direction that the optimiser's model gave, so its size is roughly a lower limit. Stiff vibrations are the harmonic ones above 1300 cm⁻¹, of the atoms around the reacting bonds alone. A slab's gap and edges are those of the whole thin slab at its k-points, surface states and underside included, so they aren't the material's own. Where a molecule has no bound empty level, its LUMO is a state of its box. The dipole is the whole cell's, and is positive where its positive end is on top. Bader's charges are from VASP's smooth valence density, in basins that critic2 found, and in tests lay up to 0.23 e from those of our DFT code (about 6% of Si's, and 10% of H's). ", "in_order": [{"state": "the surface before the step", "is": "a minimum", "lengths_Å": {"Si159–N162": 1.72}, "bonded_neighbours_Å": {"Si159": "H160 1.49, N134 1.71, N170 1.71, N162 1.72", "N162": "C161 1.45, C163 1.45, Si159 1.72"}, "bader_charges_e": {"Si159": 2.99, "N162": -1.54}, "gap_eV": {"r²SCAN+rVV10": 3.78, "HSE06-D3(BJ)": 4.22}, "band_edges_from_the_vacuum_eV": {"r²SCAN+rVV10": {"highest_filled": -4.42, "lowest_empty": -0.64}, "HSE06-D3(BJ)": {"highest_filled": -5.04, "lowest_empty": -0.81}}, "dipole_e_Å": 0.61}, {"state": "the arriving gas", "is": "a molecule of NH₃", "lengths_Å": {"N173–H174": 1.01}, "stiff_vibrations_per_cm": [1663, 1665, 3449, 3570, 3574], "bonded_neighbours_Å": {"N173": "H175 1.01, H174 1.01, H176 1.01", "H174": "N173 1.01"}, "bader_charges_e": {"N173": -1.23, "H174": 0.41}, "homo_lumo_gap_eV": {"r²SCAN+rVV10": 6.21, "HSE06-D3(BJ)": 6.75}}, {"state": "the adsorbed complex", "is": "a minimum off the path, the lowest that was found with the gas whole, which may lie at another site", "energy_eV": -0.37, "lengths_Å": {"N173–H174": 1.02, "H176–N170": 2.28, "N173–H145": 2.28}, "bonded_neighbours_Å": {"H145": "N141 1.02", "N170": "H171 1.01, H172 1.01, Si159 1.73", "N173": "H174 1.02, H175 1.02, H176 1.02", "H174": "N173 1.02", "H176": "N173 1.02"}, "bader_charges_e": {"H145": 0.46, "N170": -1.65, "N173": -1.27, "H174": 0.4, "H176": 0.46, "sum over the atoms from the gas": 0.0}, "gap_eV": {"r²SCAN+rVV10": 3.56, "HSE06-D3(BJ)": 3.96}, "dipole_e_Å": 0.86}, {"state": "the path's start", "is": "a minimum", "energy_eV": -0.28, "lengths_Å": {"H174–N162": 2.24, "Si159–N173": 3.64, "N173–H174": 1.02, "Si159–N162": 1.74}}, {"state": "saddle 1", "is": "a saddle", "energy_eV": 0.99, "lengths_Å": {"H174–N162": 1.23, "Si159–N173": 2.09, "N173–H174": 1.36, "Si159–N162": 1.89}, "angles_deg": {"N173–H174–N162": 135, "Si159–N162–H174": 80, "H174–N173–Si159": 70, "N162–Si159–N173": 74}, "imaginary_wavenumber_per_cm": 1101, "bonded_neighbours_Å": {"Si159": "H160 1.49, N170 1.72, N134 1.77, N162 1.89, N173 2.09", "N162": "H174 1.23, C163 1.46, C161 1.46, Si159 1.89", "N173": "H176 1.01, H175 1.01, Si159 2.09", "H174": "N162 1.23"}, "bader_charges_e": {"Si159": 2.98, "N162": -1.42, "N173": -1.46, "H174": 0.5}, "gap_eV": {"r²SCAN+rVV10": 3.59, "HSE06-D3(BJ)": 3.99}, "dipole_e_Å": 0.83}, {"state": "intermediate 1", "is": "a minimum", "energy_eV": 0.62, "lengths_Å": {"H174–N162": 1.02, "Si159–N173": 1.83, "N173–H174": 2.22, "Si159–N162": 1.97}}, {"state": "saddle 2", "is": "a saddle", "energy_eV": 0.67, "lengths_Å": {"H174–N162": 1.02, "Si159–N173": 1.82, "N173–H174": 2.2, "Si159–N162": 2.07}, "angles_deg": {"N173–H174–N162": 97, "Si159–N162–H174": 101, "H174–N173–Si159": 75, "N162–Si159–N173": 81}, "bonded_neighbours_Å": {"Si159": "H160 1.50, N170 1.73, N134 1.80, N173 1.82, N162 2.07", "N162": "H174 1.02, C163 1.47, C161 1.47, Si159 2.07", "N173": "H176 1.01, H175 1.02, Si159 1.82", "H174": "N162 1.02"}, "bader_charges_e": {"Si159": 3.0, "N162": -1.28, "N173": -1.57, "H174": 0.45}, "gap_eV": {"r²SCAN+rVV10": 3.54, "HSE06-D3(BJ)": 3.93}, "dipole_e_Å": 0.91}, {"state": "the path's end", "is": "a minimum", "energy_eV": -0.27, "lengths_Å": {"H174–N162": 1.01, "Si159–N173": 1.71, "N173–H174": 3.75, "Si159–N162": 4.1}, "bonded_neighbours_Å": {"Si159": "H160 1.49, N134 1.71, N173 1.71, N170 1.73", "N162": "H174 1.01, C161 1.46, C163 1.46", "N173": "H176 1.01, H175 1.02, Si159 1.71", "H174": "N162 1.01"}, "bader_charges_e": {"Si159": 3.0, "N162": -1.17, "N173": -1.7, "H174": 0.41}, "gap_eV": {"r²SCAN+rVV10": 3.61, "HSE06-D3(BJ)": 4.02}, "dipole_e_Å": 0.9}, {"state": "the surface after the step", "is": "a minimum", "lengths_Å": {"Si159–N173": 1.72}, "stiff_vibrations_per_cm": [1568, 1577, 2158, 3347, 3499, 3520, 3607, 3614], "bonded_neighbours_Å": {"Si159": "H160 1.49, N134 1.70, N173 1.72, N170 1.73", "N173": "H176 1.01, H175 1.01, Si159 1.72"}, "bader_charges_e": {"Si159": 3.0, "N173": -1.65}, "gap_eV": {"r²SCAN+rVV10": 3.68, "HSE06-D3(BJ)": 4.09}, "band_edges_from_the_vacuum_eV": {"r²SCAN+rVV10": {"highest_filled": -4.18, "lowest_empty": -0.5}, "HSE06-D3(BJ)": {"highest_filled": -4.8, "lowest_empty": -0.71}}, "dipole_e_Å": 0.81}, {"state": "the leaving gas", "is": "a molecule of C₂H₇N", "lengths_Å": {"H174–N162": 1.01}, "bonded_neighbours_Å": {"N162": "H174 1.01, C161 1.45, C163 1.45", "H174": "N162 1.01"}, "bader_charges_e": {"N162": -1.14, "H174": 0.39}, "homo_lumo_gap_eV": {"r²SCAN+rVV10": 5.13, "HSE06-D3(BJ)": 5.61}}]}, "structures": {"about": "Positions in Å of the reacting groups and the atoms that hold them, with the vacuum along +z. The slab is periodic in its plane, so two bonded atoms may be printed a cell apart. The minima and saddles are r²SCAN+rVV10's.", "the path's start": "N134 2.00 8.93 14.42; Si159 2.39 9.31 16.03; H160 2.59 10.79 16.13; C161 0.12 10.03 17.42; N162 1.16 9.03 17.23; C163 0.65 7.68 17.38; H164 -0.31 9.93 18.43; H165 -0.70 9.93 16.69; H166 0.54 11.03 17.33; H167 0.26 7.53 18.40; H168 1.46 6.96 17.22; H169 -0.16 7.46 16.67; N170 3.70 8.32 16.48; N173 3.44 8.93 19.50; H174 2.57 9.04 18.98; H175 3.22 8.42 20.35; H176 3.73 9.86 19.79", "saddle 1": "N134 1.97 8.96 14.47; Si159 2.56 9.35 16.10; H160 2.65 10.82 15.91; C161 -0.02 10.04 16.97; N162 0.99 8.98 17.08; C163 0.42 7.65 16.90; H164 -0.88 9.80 17.60; H165 -0.36 10.18 15.94; H166 0.41 10.98 17.32; H167 -0.37 7.47 17.63; H168 1.21 6.90 17.02; H169 0.00 7.54 15.89; N170 3.74 8.11 16.17; N173 3.02 9.74 18.09; H174 1.76 9.25 18.01; H175 3.68 9.20 18.63; H176 3.15 10.72 18.34", "saddle 2": "N134 1.97 8.93 14.49; Si159 2.75 9.22 16.08; H160 3.31 10.53 15.59; C161 0.03 9.95 16.87; N162 0.93 8.79 16.97; C163 0.29 7.54 16.56; H164 -0.93 9.75 17.36; H165 -0.14 10.17 15.81; H166 0.52 10.80 17.34; H167 -0.58 7.31 17.19; H168 1.02 6.73 16.62; H169 -0.05 7.63 15.53; N170 3.62 7.73 16.18; N173 3.09 9.83 17.76; H174 1.21 8.71 17.95; H175 3.23 9.19 18.53; H176 3.81 10.54 17.80", "the path's end": "N134 1.97 8.91 14.43; Si159 2.64 9.23 15.96; H160 3.87 10.07 15.81; C161 -1.83 9.75 17.70; N162 -0.79 8.84 18.17; C163 -0.66 7.65 17.34; H164 -2.82 9.27 17.59; H165 -1.54 10.15 16.72; H166 -1.93 10.59 18.39; H167 -1.62 7.10 17.21; H168 0.08 6.98 17.77; H169 -0.30 7.94 16.34; N170 2.96 7.65 16.58; N173 1.69 10.16 17.03; H174 -0.98 8.57 19.13; H175 0.90 9.77 17.54; H176 2.16 10.86 17.59"}, "run_times": ["search for the lowest product with the learned potential PET-MAD and D3(BJ), 3 runs (176 to 188 atoms): 866 to 1,550 s each on 16 vCPUs (AMD EPYC).", "first guesses at the step's saddles with the learned potential PET-MAD and D3(BJ), 3 runs (176 to 188 atoms): 739 to 1,557 s each on 16 vCPUs (AMD EPYC).", "relaxations with a learned potential, and not DFT, 4 runs (166 to 178 atoms): 33 to 83 s each on one shared H100.", "checks of the proposed structures with the learned potential PET-MAD and D3(BJ), 4 runs (176 to 188 atoms): 65 to 357 s each on 8 vCPUs (AMD EPYC, Intel Xeon).", "search for the step's paths with the learned potential PET-MAD and D3(BJ) (176 atoms): 9,996 s on 16 vCPUs (AMD EPYC).", "searches for saddles and their ends with a learned potential, and not DFT, 3 runs (176 atoms): 12 to 305 s each on one shared H100.", "single points of a molecule or a capped cluster in HSE06-D3(BJ), ωB97M-V, r²SCAN+rVV10, in a triple-zeta basis, in PySCF, 8 runs (4 to 21 atoms): 7 to 136 s each on 8 vCPUs (Intel Xeon).", "CCSD(T) of a molecule or a capped cluster in a triple-zeta basis, with MP2 in a quadruple-zeta one, in PySCF, 4 runs (4 to 17 atoms): 7 to 152 s each on 8 vCPUs (Intel Xeon).", "CCSD(T) of a molecule or a capped cluster in a triple-zeta basis, with MP2 in a quadruple-zeta one, in PySCF, 4 runs (21 atoms): 266 to 296 s each on 16 vCPUs (AMD EPYC, Intel Xeon)."]}